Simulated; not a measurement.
{"formula": "Cu2MgAlS4", "space_group": "I-42m", "property": "orbital make-up of the electronic states", "method": {"name": "r²SCAN, with Löwdin's projections of the states", "program": "our DFT code", "known_error": "In our tests on 61 crystals, our DFT code and VASP agreed within 0.05 eV on a centre and 1 point on a share nine times in ten, but another choice of orbitals often changes a share by 10 to 60% of itself, and typically moves a centre by 0.1 eV, or by 0.3 for an early metal's d and 0.7 for a metal's p."}, "notes": ["Our DFT code projects the states on free atoms' orbitals, made orthogonal by Löwdin's method, and our own script averages over energy, so counts and shares are approximate.", "A shell's centre is the mean energy of the middle 80% of its filled states, over all its element's atoms, and its marks are the means around their 10% and 90% points. Its count includes its share of the bonds, so a formally empty shell has one too.", "Energies are from the Fermi level, and states are counted down to −12 eV, or −17 for Al 3p and S 3p. A shell may have gaps between its marks, so its centre is a mean and needn't be a level. Weight in a distant band can pull a mark far out, and the centre too.", "Densities of states are of both spins, and are converged to about 5%, except beside narrow peaks and in dips. Those at the Fermi level are averaged over about 0.1 eV, so beside a steep edge they take in its tail.", "The rest of the states lies in shells that aren't named, such as most elements' outer s, or in no orbital, as between the atoms. Most metals' empty p shells aren't projected on, so their neighbours' counts and shares take in part of that weight."], "caution": "The crystal's structure or ground state is in some doubt; see the notes after the results.", "values": {"filled_shells": {"Cu 3d": {"electrons_per_atom": 9.6, "centre_eV": -1.94, "lower_mark_eV": -3.7, "upper_mark_eV": -0.6}, "Al 3p": {"electrons_per_atom": 1.6, "centre_eV": null, "lower_mark_eV": null, "upper_mark_eV": -1.9}, "S 3p": {"electrons_per_atom": 5.0, "centre_eV": -3.29, "lower_mark_eV": -5.2, "upper_mark_eV": -0.7}}, "states_at_the_fermi_level_per_eV_per_atom": 0.47, "mean_states_per_eV_per_atom_in_ranges_from_the_fermi_level": {"−1.5 to 0 eV": 0.95, "−0.3 to 0 eV": 0.74, "0 to 0.3 eV": 0.38, "0 to 1.5 eV": 0.083}, "shares_at_the_fermi_level_percent": {"S 3p": 49, "Cu 3d": 46, "Al 3p": 1, "the rest": 4}, "states_at_the_fermi_level_per_eV_per_atom_of_its_element": {"Cu 3d": 0.88, "Al 3p": 0.027, "S 3p": 0.46}}, "structure": {"cell": {"a": 5.362, "c": 10.728}, "sites": [["Cu", "4d", 0, 0.5, 0.25], ["Mg", "2a", 0, 0, 0], ["Al", "2b", 0, 0, 0.5], ["S", "8i", 0.2361, 0.2361, 0.3713]], "relaxed_in": "r²SCAN", "starting_structure": "a calculated one from the Alexandria database"}, "ground_state": {"method": "r²SCAN", "program": "our DFT code", "energy_above_hull_meV_per_atom": 40, "magnetic_order": "ferromagnetic", "kind_of_order_is_decided_in_this_method": false}, "notes_on_the_results": {"notes": ["Part of Al 3p lies far down, among the s bands, which pull its lower mark down to −13.2 eV, and can pull its centre too, which comes out at −7.14 eV, so neither is given as a value.", "Within 1.5 eV of the Fermi level the density of states, per eV and atom and averaged over about 0.1 eV, is highest (1.45) at the lower end of that range. Within 1.5 eV of the Fermi level it is lowest (0.000) at the upper end of that range.", "The remaining notes are on the crystal's structure and ground state.", "The magnetic order is undecided, since the lowest states are too close to rank with confidence. DFT often gives a metal weak moments that the real one lacks, so this one's may not be real."]}, "run_times": {"this_property": ["Our DFT code, r²SCAN single point with density of states (8 atoms, 8×8×8 k-mesh, 14×14×14 k-mesh for the density of states, spin-polarised): 41 s on 16 vCPUs (AMD EPYC)."]}}